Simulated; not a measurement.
{"formula": "Na2ErSbS4", "space_group": "P2/m", "property": "effective masses", "method": {"name": "r²SCAN without spin–orbit coupling or phonons, as the bare bands' conductivity masses, averaged over each edge's carriers at 300 K", "program": "Our DFT code and BoltzTraP2 26.3.1", "known_error": "We have no test with 4f electrons in the core, and in our tests against HSE06 with spin–orbit coupling, r²SCAN's mean masses were 8% off for the electrons of 12 semiconductors and 13% off for the holes of nine, which were mostly too light."}, "notes": ["A carrier's mass is the harmonic mean over directions.", "The distance to the next band is the least at one k-point, among the states within 0.1 eV of the edge.", "Spin–orbit coupling on its heavy atoms can change the masses markedly.", "Real 4f levels, which are left out, can lie within the gap, and then take the place of a band edge.", "Coordinates of k are in the reciprocal axes of the conventional cell.", "The remaining notes are on the crystal's structure and ground state.", "Er is calculated as trivalent, with its 4f electrons held in the core, so their moment and levels are left out. Its PAW file is pslibrary's, regenerated with an added f projector that was set by agreement with VASP.", "The gap in r²SCAN is typically 20 to 30% too narrow, by our tests.", "The ground state's values with spin–orbit coupling are our DFT code's without it, plus the changes that VASP finds in r²SCAN, since our DFT code can't add it with our PAW files that hold 4f electrons in the core."], "values": {"electron_mass_mₑ": 0.42, "electron_masses_by_direction_mₑ": {"along b": 0.22, "at 2° from a": 0.47, "at 2° from the normal to the ab plane": 2.2}, "electron_density_of_states_mass_mₑ": 0.7, "effective_density_of_conduction_states_at_300_K_per_cm3": 1.5e+19, "conduction_bottom_at": "zone-boundary point k = (0, 0, 0.5)", "distance_to_the_next_conduction_band_eV": 0.57, "hole_mass_mₑ": 0.61, "hole_masses_by_direction_mₑ": {"at 5° from a": 0.27, "along b": 1.5, "at 5° from the normal to the ab plane": 1.8}, "hole_density_of_states_mass_mₑ": 0.96, "effective_density_of_valence_states_at_300_K_per_cm3": 2.4e+19, "valence_top_at": "zone-boundary point k = (0, 0.5, 0)", "distance_to_the_next_valence_band_eV": 1.17}, "structure": {"cell": {"a": 6.888, "b": 3.945, "c": 6.998, "beta": 108.94}, "sites": [["Na", "1a", 0, 0, 0], ["Na", "1e", 0.5, 0.5, 0], ["Er", "1f", 0, 0.5, 0.5], ["Sb", "1g", 0.5, 0, 0.5], ["S", "2m", 0.2394, 0, 0.7264], ["S", "2n", 0.2519, 0.5, 0.2701]], "relaxed_in": "r²SCAN", "starting_structure": "a calculated one from the Alexandria database"}, "ground_state": {"method": "r²SCAN", "program": "our DFT code", "energy_above_hull_meV_per_atom": 29, "magnetic_order_without_4f_moments": "none"}, "run_times": {"this_property": ["Our DFT code, r²SCAN single point with band energies (8 atoms, 54 k-points, bands at 91 k-points): 12 s on 4 vCPUs (Intel Xeon).", "Our DFT code, r²SCAN single point with band energies, 4 runs (8 atoms, 54 k-points): from 5 s to 10 s (both of those: bands at 320 k-points) on 16 vCPUs, summing to 29 s.", "BoltzTraP2, band interpolation and Boltzmann transport (8 atoms, 2 bands, 594 irreducible k-points): 5 s on 4 vCPUs (AMD EPYC).", "Together these used 8.9 vCPU-minutes."]}}